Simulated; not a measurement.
{"film": "amorphous In–Ga–Zn oxide (In:Ga:Zn = 4:2:3)", "defect": "one H in an oxygen vacancy", "method": "Plane-wave PAW DFT in VASP 6.6.1, with the potentials In_d, Ga_d_GW, Zn, O and H, at 450 eV, in a periodic amorphous cell of about 72 metal atoms, made self-consistent at the one k-point (¼, ¼, ¼). Each run begins with a rough one in PBEsol, which in a charged cell gives a BRMIX warning, as it starts from neutral atoms. Every run is a single point at a structure that r²SCAN relaxed in our DFT code, in a cell that a learned potential had quenched. A defect's structure is a minimum from a search about one site. It needn't be the lowest there, nor its charge the stable one. The cell has one defect for about 100 O, and a uniform background cancels any charge. Its O are matched to the perfect film's by the least movement, which also names any vacant site, and a distance from the defect is from the nearest of that site and its H. r²SCAN and LAK are meta-GGAs, and HSE06 is a screened hybrid. A quadrupole coupling, as NMR sees it, is C_Q = eQV_zz/h, where V_zz is the largest principal value in size of the electric field gradient at the nucleus, with the atoms at rest and no spin. η is that tensor's asymmetry, from 0 to 1, and near 1 the sign of C_Q means little. Q is 2.85783 for ²H, −25.58 for ¹⁷O, 772 for ¹¹⁵In, 107 for ⁷¹Ga and 122 for ⁶⁷Zn, in mb (Pyykkö, Mol. Phys. 116, 1328, 2018), the last good to 8%. The cores are frozen, so their polarisation is left out. The atoms described are any H, any hydroxyl's O, the nearest metal to any H on metal and, where electrons are trapped, the nearby metal or pair of metals whose spheres gain most s electrons in r²SCAN. Beside an H, those must also match the metals that hold the electrons in our DFT code. If that leaves no O or no metal, the most changed one is added, which is that within 4 Å whose 1s level the defect moves most, up or down. In, Ga and Zn count as bonded to O within 2.65, 2.35 and 2.5 Å, and to H within 2.45, 2.2 and 2.25, and H to O within 1.3.", "film's_making": "The film is modelled by 6 cubic, periodic and stoichiometric cells of 168 atoms, with no surface and no hydrogen of their own. A learned potential cooled each from a melt, at 10 K/ps from 1,900 to 700 K, at no pressure. 2 more of this film's cells were dropped for beginning to crystallise. r²SCAN relaxed the cells to zero pressure, though a cube keeps a shear stress of about 1 GPa, and aged them: it put a vacancy (neutral, and +2) or a proton at each O, or a hydride beside each metal atom, relaxed, undid that and relaxed again, and kept any form that was over 0.04 eV lower with no O–O or metal–metal bond. A wider search can still find lower ones. A sputtered or ALD film isn't made so, and its structure may differ.", "known_errors": "Against PySCF's r²SCAN with all electrons in 11 small molecules, the gradients at In, Ga and Zn were on average 10 to 12% too small with the usual potentials, and 2 to 4% with semicore ones, which free the next s and p shells. With either they were about 4% too small at O, and 3% too large at H. In four cells of amorphous InGaZnO₄, semicore potentials raised In's by 10%, Ga's by 9% and Zn's by 4%. No value here is corrected for that. In five defects' cells with the usual potentials, a cutoff of 600 eV or four k-points moved an element's in r²SCAN by under 1% on average. No larger cell was tried, and no second code has repeated a film.", "lab_check": "Against seven measured couplings of Zn, Ga and O in crystalline oxides and hydroxides, r²SCAN's median miss was 20%, which misses our bar of 15%, LAK's 20% and HSE06's 18%. r²SCAN's were 20 to 26% too small at three Ga, 43% at the one Zn, and up to 17% too large at three O. With semicore potentials, which we tried afterwards, its median miss was 18%. We found none at In or H, or in a film.", "series": "Quadrupole couplings: single H atoms in oxygen vacancies in amorphous In–Ga–Zn oxide (In:Ga:Zn = 4:2:3)", "cell": {"name": "cell 6, site 152", "atoms_with_no_defect": "In32 Ga16 Zn24 O96", "side_Å": 13.03, "film's_density_g/cm³": 6.04}, "charge": "−1", "hydrogen_is": "H on metal", "metals_about_the_vacant_site_in_the_perfect_film": "InGaZn2", "atoms_within_4_Å_of_the_defect_or_described_below,_by_their_numbers_in_this_cell,_xyz_in_Å": "the vacant site: 0.18 0.09 0.08; H 167: 0.00 0.00 0.00; Ga 45: 0.25 -1.26 -0.96; Zn 59: -1.34 1.46 -0.50; In 26: 1.67 1.78 1.12; O 140: -0.31 2.55 0.65; O 77: 0.59 0.78 2.62; O 122: -1.04 -1.17 -2.28; O 153: -0.51 -2.80 -0.10; O 146: 1.95 -1.82 -1.27; Zn 56: 0.37 -2.40 1.64; O 110: 2.44 1.73 -0.81; O 88: 2.10 -1.53 1.83; O 141: -2.92 0.66 -1.08; O 98: -0.93 1.89 -2.53; Zn 70: 3.18 -1.66 0.23; In 10: 0.76 0.63 -3.44; O 139: -3.21 -0.56 1.70; In 1: -0.96 1.91 3.24; O 126: -0.99 -2.33 2.93; In 28: -2.35 0.33 -3.14; O 158: 3.34 0.98 2.27", "about_this_form": ["A wider search in r²SCAN has since found a lower form at this site and charge.", "In r²SCAN this form's highest filled level lies over the conduction edge or within 0.3 eV of it, so in a larger cell the band may take its electrons.", "Its H is bonded as at charge +1, and metals nearby trap the two further electrons. Except in Ga-rich films with no In, such forms nearly always lie over their site's form at +1 in HSE06, even with the Fermi level at the conduction edge."], "nuclei": [{"nucleus": "²H of atom 167", "is": "an H on metal", "neighbours_(and_how_many_O_each_metal_has)": "Ga at 1.60 Å (3 O), Zn at 2.04 Å (3 O); nearest O at 2.65 and 2.77 Å", "C_Q_MHz": {"r²SCAN": 0.066, "LAK": 0.069, "HSE06": 0.067}, "η": {"r²SCAN": 0.19, "LAK": 0.19, "HSE06": 0.2}}, {"nucleus": "¹⁷O of atom 153", "is": "the most changed O within 4 Å", "neighbours_(and_how_many_O_each_metal_has)": "Ga at 1.92 Å (3 O), Ga at 1.92 Å (4 O), Zn at 1.99 Å (4 O), In at 2.36 Å (6 O)", "from_the_defect_Å": 2.85, "in_the_perfect_film": "Ga at 1.89 Å (4 O), Ga at 1.91 Å (5 O), In at 2.21 Å (5 O), Zn at 2.37 Å (5 O)", "moved_from_there_Å": 0.17, "in_the_perfect_film_in_r²SCAN": {"C_Q_MHz": -3.33, "η": 0.62}, "C_Q_MHz": {"r²SCAN": 4.33, "LAK": 4.03, "HSE06": 4.53}, "η": {"r²SCAN": 0.74, "LAK": 0.79, "HSE06": 0.72}}, {"nucleus": "⁷¹Ga of atom 45", "is": "the nearest metal to an H on metal", "neighbours": "O at 1.82, 1.85 and 1.92 Å; H at 1.60 Å; nearest metal Zn at 2.84 Å", "from_the_defect_Å": 1.6, "in_the_perfect_film": "O at 1.79, 1.82, 1.84 and 1.89 Å; nearest metal Zn at 2.81 Å", "moved_from_there_Å": 0.24, "in_the_perfect_film_in_r²SCAN": {"C_Q_MHz": 16.4, "η": 0.52}, "C_Q_MHz": {"r²SCAN": 22.7, "LAK": 22.9, "HSE06": 23.2}, "η": {"r²SCAN": 0.62, "LAK": 0.62, "HSE06": 0.66}}, {"nucleus": "¹¹⁵In of atom 10", "is": "a metal with a share of the trapped electrons", "neighbours": "O at 2.12, 2.23 and 2.30 Å; nearest metal In at 2.99 Å", "from_the_defect_Å": 3.58, "in_the_perfect_film": "O at 2.06, 2.07, 2.15, 2.21 and 2.25 Å; nearest metal Zn at 3.13 Å", "moved_from_there_Å": 1.45, "s_electrons_gained_in_r²SCAN": 0.23, "in_the_perfect_film_in_r²SCAN": {"C_Q_MHz": 145, "η": 0.83}, "C_Q_MHz": {"r²SCAN": 297, "LAK": 301, "HSE06": 312}, "η": {"r²SCAN": 0.11, "LAK": 0.13, "HSE06": 0.12}}], "other_atoms_within_4_Å": {"columns": "the atom (and its neighbours), its distance from the defect in Å, C_Q in MHz in the perfect film in r²SCAN, the same here in r²SCAN, LAK and HSE06, and η here in r²SCAN", "rows": ["Zn 59 (3 O and 1 H, was 4 O) 2.04 -33.5 -40.8 -40.9 -43.0 0.62", "In 26 (5 O, was 6 O) 2.49 238 257 253 270 0.76", "O 140 (In2Zn, was In3Zn) 2.57 2.62 4.42 4.13 4.63 0.21", "O 77 (In3, was In3Zn) 2.67 -3.07 4.71 4.32 4.99 0.58", "O 122 (In2Ga, was In2GaZn) 2.77 -3.31 5.42 5.08 5.63 0.45", "O 146 (InGaZn) 2.92 5.86 4.96 4.55 5.28 0.44", "Zn 56 (4 O, was 5 O) 2.93 -25.6 -20.2 20.4 -20.9 0.98", "O 110 (In2Zn) 2.93 5.51 3.94 3.70 4.12 0.63", "O 88 (InZn3) 3.05 2.16 1.88 1.81 1.91 0.21", "O 141 (In2Zn) 3.19 4.67 4.42 4.01 4.65 0.76", "O 98 (In3Zn) 3.29 -2.23 -2.70 -2.60 -2.83 0.28", "Zn 70 (4 O) 3.47 -6.1 5.0 5.2 5.4 0.93", "O 139 (In2Ga) 3.68 -3.62 -4.14 -3.82 -4.34 0.88", "In 1 (4 O, was 5 O) 3.82 157 259 256 272 0.73", "O 126 (In2Zn) 3.88 6.05 5.04 4.61 5.27 0.77", "In 28 (5 O) 3.93 206 257 254 272 0.83", "O 158 (In4) 3.95 2.19 2.08 1.91 2.25 0.72"]}, "run_times": ["r²SCAN ground state, with core levels and field gradients, in VASP, 2 runs (168 atoms): 496 to 650 s each on 16 vCPUs (AMD EPYC).", "LAK ground state, with core levels and field gradients, in VASP (168 atoms): 803 s on 16 vCPUs (AMD EPYC).", "HSE06 ground state, with core levels and field gradients, in VASP (168 atoms): 2,220 s on 16 vCPUs (AMD EPYC)."]}